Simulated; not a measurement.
{"formula": "Hf2SbTe2", "space_group": "P2_1/m", "property": "orbital make-up of the electronic states", "method": {"name": "r²SCAN+rVV10, with Löwdin's projections of the states", "program": "our DFT code", "known_error": "In our tests on 61 crystals, our DFT code and VASP agreed within 0.05 eV on a centre and 1 point on a share nine times in ten, but another choice of orbitals often changes a share by 10 to 60% of itself, and typically moves a centre by 0.1 eV, or by 0.3 for an early metal's d and 0.7 for a metal's p."}, "notes": ["Our DFT code projects the states on free atoms' orbitals, made orthogonal by Löwdin's method, and our own script averages over energy, so counts and shares are approximate.", "A shell's centre is the mean energy of the middle 80% of its filled states, over all its element's atoms, and its marks are the means around their 10% and 90% points. Its count includes its share of the bonds, so a formally empty shell has one too.", "Energies are from the Fermi level, and states are counted down to −17 eV. A shell may have gaps between its marks, so its centre is a mean and needn't be a level. Weight in a distant band can pull a mark far out, and the centre too.", "Densities of states are of both spins, and are converged to about 5%, except beside narrow peaks and in dips. Those at the Fermi level are averaged over about 0.1 eV, so beside a steep edge they take in its tail.", "The rest of the states lies in shells that aren't named, such as most elements' outer s, or in no orbital, as between the atoms. Most metals' empty p shells aren't projected on, so their neighbours' counts and shares take in part of that weight.", "These states are calculated without spin–orbit coupling, which would split Hf 5d, Sb 5p and Te 5p."], "values": {"filled_shells": {"Hf 5d": {"electrons_per_atom": 3.0, "centre_eV": -2.97, "lower_mark_eV": null, "upper_mark_eV": -0.5}, "Sb 5s": {"electrons_per_atom": 1.6, "centre_eV": -9.78, "lower_mark_eV": -10.3, "upper_mark_eV": -6.9}, "Sb 5p": {"electrons_per_atom": 3.7, "centre_eV": -2.95, "lower_mark_eV": -5.1, "upper_mark_eV": -1.4}, "Te 5s": {"electrons_per_atom": 1.7, "centre_eV": -11.77, "lower_mark_eV": -12.5, "upper_mark_eV": -8.6}, "Te 5p": {"electrons_per_atom": 4.3, "centre_eV": -3.38, "lower_mark_eV": -5.2, "upper_mark_eV": -1.7}}, "states_at_the_fermi_level_per_eV_per_atom": 0.49, "mean_states_per_eV_per_atom_in_ranges_from_the_fermi_level": {"−1.5 to 0 eV": 0.29, "−0.3 to 0 eV": 0.43, "0 to 0.3 eV": 0.45, "0 to 1.5 eV": 0.58}, "shares_at_the_fermi_level_percent": {"Hf 5d": 76, "Te 5p": 12, "Sb 5p": 7, "Te 5s": 1, "the rest": 4}, "states_at_the_fermi_level_per_eV_per_atom_of_its_element": {"Hf 5d": 0.93, "Sb 5s": 0.009, "Sb 5p": 0.18, "Te 5s": 0.006, "Te 5p": 0.15}}, "structure": {"cell": {"a": 7.086, "b": 4.002, "c": 10.171, "beta": 104.45}, "sites": [["Hf", "2e", 0.129, 0.25, 0.1578], ["Hf", "2e", 0.256, 0.25, 0.4941], ["Sb", "2e", 0.9934, 0.25, 0.6739], ["Te", "2e", 0.5297, 0.25, 0.3245], ["Te", "2e", 0.7362, 0.25, 0.9992]], "relaxed_in": "r²SCAN+rVV10", "starting_structure": "a calculated one from the Alexandria database"}, "ground_state": {"method": "r²SCAN+rVV10", "program": "our DFT code", "energy_above_hull_meV_per_atom": 43, "magnetic_order": "none"}, "notes_on_the_results": {"notes": ["Part of Hf 5d lies far down, among the s bands, which pull its lower mark down to −8.1 eV, so that isn't given as a value.", "Within 1.5 eV of the Fermi level the density of states, per eV and atom and averaged over about 0.1 eV, is highest (0.88) at +0.95 eV. Within 1.5 eV of the Fermi level it is lowest (0.18) at −0.70 eV."]}, "run_times": {"this_property": ["Our DFT code, r²SCAN+rVV10 single point with density of states (10 atoms, 180 k-points, 1,120-point k-mesh for the density of states): 77 s on 16 vCPUs (Intel Xeon)."]}}